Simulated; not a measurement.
{"formula": "BaAu2Al", "space_group": "Pnma", "property": "surface energy and work function", "of": {"face": "(1 0 0)", "termination": "Au, with Au at 0.18 Å and Ba at 0.29 Å beneath it as cut"}, "method": {"name": "r²SCAN on a slab", "program": "dft", "known_error": "In our r²SCAN tests, work functions were 0.2 eV too low on average and up to 0.7 (37 faces of 16 crystals), and five elements' mean surface energies within 21% of measurement; compounds' are untested."}, "notes": ["The surface stress is rough: in our test on one face of a metal, it went from 0.8 to 1.9 N/m with the mesh and the thickness.", "The cut breaks 19.4 Ba–Au (3.35 to 3.65 Å), 11.7 Ba–Al (3.62 to 3.78 Å), 7.8 Au–Au (2.98 Å) and 3.9 Au–Al (2.64 Å) bonds per nm², for the two new faces together.", "The slab is bare and stoichiometric. A learned potential (PET-OMat) chose its cut and starting positions, from which r²SCAN relaxed it. A reconstruction may have been missed, and no other thickness was tried.", "The values leave out spin–orbit coupling."], "structure": {"cell": {"a": 7.766, "b": 4.652, "c": 11.054}, "sites": [["Ba", "4c", 0.1462, 0.25, 0.129], ["Au", "4c", 0.1592, 0.25, 0.7992], ["Au", "4c", 0.1829, 0.25, 0.4266], ["Al", "4c", 0.4714, 0.25, 0.894]], "relaxed_in": "r²SCAN", "starting_structure": "a guess, made by putting other elements into another crystal's structure, and relaxing or resizing it with learned potentials", "slab": {"atoms": 32, "thickness_A": 15.5, "surface_cell": {"a": 4.65, "b": 11.05, "gamma": 90.0}}}, "values": {"surface_energy_J_per_m2": 0.88, "work_function_eV": 3.31, "tensile_surface_stress_averaged_over_directions_N_per_m": 0.2, "outer_atoms_move_out_from_slab_middle_A": {"Au": -0.21}}, "ground_state": {"method": "r²SCAN", "program": "dft", "energy_above_hull_meV_per_atom": 2, "magnetic_order": "none"}, "notes_on_the_results": {"notes": ["Another cut of this face gives 0.96 J/m²."]}, "run_times": {"this_property": ["The learned potential PET-OMat, first guess at the structure, which DFT may not use (16 atoms): 7 s on 4 vCPUs (Intel Xeon).", "The learned potential PET-OMat, screening and relaxations of candidate slabs, 3 runs (at most 112 atoms): from 40 s (1 face) to 4.4 min (15 faces) on 16 vCPUs, summing to 5.8 min.", "r²SCAN relaxation in a fixed cell, 5 runs (cell with vacuum): from 32 s (16 atoms, 40 k-points, 4 steps) to 2.3 min (32 atoms, 32 k-points, 5 steps) on 16 vCPUs (Intel Xeon), summing to 7.5 min.", "r²SCAN single point, 8 runs: from 25 s (16 atoms, 84 k-points, cell with vacuum) to 1.7 min (32 atoms, 48 k-points, cell with vacuum) on 16 vCPUs, summing to 6.6 min.", "Together these used 5.3 vCPU-hours.", "These runs were for 5 cuts of its faces together."]}}